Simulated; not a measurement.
{"what": "Modifying a surface, as before an etch: added I, on bare Ag(100)", "coverage": "8 I atoms in the cell, which is 6.0 per nm², or 1/2 for each (1×1) cell of the unreconstructed face", "series": "The coverage changes, through 1, 4, 8, 12 and 16 in the cell.", "method": "Plane-wave PAW DFT in our DFT code, with a smooth cutoff centred on 570 eV, a Γ-centred 3×3 mesh, a dipole correction, and Gaussian smearing of 0.2 eV, extrapolated to zero. Slabs and gases were relaxed in r²SCAN+rVV10. RPBE and rev-vdW-DF2 are single points on the r²SCAN+rVV10 structures and lattice, and of those only rev-vdW-DF2 has dispersion. The cell keeps the untreated lattice, so a modified layer can be strained. Energies have no zero-point, thermal or spin–orbit terms, and none is a barrier. Each slab's energy had a search for lower electronic states, spin-polarised ones included. Each gas is the lowest of a few shapes, in each functional's own lowest spin, which needn't be the measured ground state.", "starting_surface": "Ag₈₀, over 132.9 Å². The slab was cut from the bulk crystal, with 5 atomic layers. The lowest 2 are held at the bulk's places.", "search": "Basin hopping with short anneals, on the learned potentials PET-MAD-XS and PET-MAD-S (1.6), which have no spin, tried 19,688 structures, with the added atoms on the surface, in its bonds and beneath it. The lowest structures on like materials and with other added elements were also tried here, first on a learned potential. The surface's own atoms could move, but none was added or lost. A structure didn't count if a molecule had come off, if two like added atoms had bonded, if one lay among the held atoms, or if it stood over 6 Å above the starting top. DFT calculated 16 of them and relaxed 2, with PET-MAD-S choosing the optimiser's steps. DFT ranked them without spin, apart from the few that had a search for lower states. The lowest in this cell needn't be the real surface's form, nor one that it can reach.", "known_errors": "This kind's check against measurements passed for structures, and missed for energies and levels. In r²SCAN+rVV10, 25 bond lengths of adatoms on metals, Si and Ge were off by a mean 1.3% (0.03 Å), and the commonest site was right in all 30 layers, though for I on Ni(100) the lowest structure was a rebuilt one, and not the measured overlayer. It overbound H, O, Cl and I on metals by a mean 12% of the bond to the free atom (0.41 eV in 14 cases, against a mark of 8%), and by 28% in the four with a halogen. On those 14, rev-vdW-DF2 erred by 12% and RPBE by 5%. They take the lowest calculated coverage, which can be below the measured one. In r²SCAN+rVV10, eight changes of a work function, ionisation energy or electron affinity were off by a mean 38% (0.51 eV, against a mark of 25%), and 11 of 12 measured signs were right. The largest error was 87% (2.6 eV), for O on diamond, where the search found a rebuilt layer that the real surface needn't have. Against nine measured enthalpies of reactions among main-group gases, the bare electronic energies were off by a mean 2% (0.16 eV) in r²SCAN+rVV10, 8% in RPBE, 5% in rev-vdW-DF2 and 2% in HSE06. Against four of tungsten's fluorides, which also lack spin–orbit coupling, r²SCAN+rVV10 overbound by a mean 7% (0.9 eV). Removal energies haven't been checked against measurements, and aren't etch rates. They can jump by several eV between coverages, with how well the hole heals. Of about 1,600 whose remaining atoms another calculation also reached, a fifth were over 10% lower with the rest in its lowest known form. RPBE's removal energies can be far below the others'. In one test each on Si, TiN and HfO₂, relaxing the slabs in RPBE at its own volume raised them by 1, 5 and 19% (up to 0.65 eV), which closed under a fifth of that difference. A second search, twice as hard and from another seed, ended over 0.05 eV a cell above or below the first in 3 of 78 plain overlayers, and in 33 of 76 rebuilt layers. Those 33 differed by a median 3% of the mean reaction energy (0.04 eV), and four by over 10%. On the same structures and one k-point, VASP differed from our DFT code by a mean 0.7% in both 173 reaction energies (0.01 eV) and 100 removal energies (0.03 eV).", "lowest_structure_in_r²SCAN+rVV10": "The added atoms lie on the surface, and break none of its back bonds.", "reaction_energies_eV (negative is downhill)": [{"reaction": "1/2 I₂(g) → I(surface)", "mean_from_the_starting_surface": {"r²SCAN+rVV10": -1.83, "RPBE": -0.91, "rev-vdW-DF2": -1.52}, "methods_on_its_sign": "they agree", "mean_from_4_to_8_in_the_cell": {"r²SCAN+rVV10": -1.66, "RPBE": -0.65, "rev-vdW-DF2": -1.37}}, {"reaction": "I(g) → I(surface)", "mean_from_the_starting_surface": {"r²SCAN+rVV10": -2.88, "RPBE": -1.9, "rev-vdW-DF2": -2.64}, "methods_on_its_sign": "they agree"}, {"reaction": "HI(g) → I(surface) + 1/2 H₂(g)", "mean_from_the_starting_surface": {"r²SCAN+rVV10": -1.78, "RPBE": -0.87, "rev-vdW-DF2": -1.52}, "methods_on_its_sign": "they agree"}], "taking_off_an_atom": {"about": "The energy to take one atom of the surface into the gas, alone or with ligands from within 5 Å. PET-MAD-S ranked up to 12 unlike atoms that have enough within that reach, mostly with only their own and the nearest others, and DFT relaxed what the easiest of those left behind. That had no further search, so each value is an upper bound on its reaction's energy in this cell. A lone atom was taken from a modified site. Bonds and moves are net changes, since a like atom can drop into the hole. Only these products were tried.", "from_this_surface": [{"leaves_as": "Ag(g)", "its_unpaired_electrons_in_r²SCAN+rVV10": 1, "energy_eV": {"r²SCAN+rVV10": 3.64, "RPBE": 2.2, "rev-vdW-DF2": 3.17}, "methods_on_the_sign": "they agree", "bonds_cut": {"Ag–Ag": 8, "Ag–I": 2}, "atoms_tried": 1, "largest_move_of_the_rest_Å": 0.22}, {"leaves_as": "AgI(g)", "its_unpaired_electrons_in_r²SCAN+rVV10": 0, "energy_eV": {"r²SCAN+rVV10": 3.0, "RPBE": 0.85, "rev-vdW-DF2": 2.48}, "methods_on_the_sign": "they agree", "bonds_cut": {"Ag–Ag": 8, "Ag–I": 4}, "net_bonds_gained_by_the_rest": {"Ag–I": 1}, "its_ligands": "It had 1 of its 1 ligand already.", "atoms_tried": 1, "largest_move_of_the_rest_Å": 2.22}], "from_the_starting_surface": [{"leaves_as": "Ag(g)", "its_unpaired_electrons_in_r²SCAN+rVV10": 1, "energy_eV": {"r²SCAN+rVV10": 3.69, "RPBE": 2.36, "rev-vdW-DF2": 3.23}, "methods_on_the_sign": "they agree", "bonds_cut": {"Ag–Ag": 8}, "atoms_tried": 1, "largest_move_of_the_rest_Å": 0.04}]}, "the_modified_layer": {"about": "All in r²SCAN+rVV10, as means over each group. For the surface's own atoms, two numbers are the values before and after the modification. Bonds are judged by distance. A back bond joins two of the starting surface's atoms, other than H and terminal groups, and counts as broken once it's 25% longer or another atom has gone into it. ICOHP (more negative for a stronger covalent bond, and not a bond energy) and the bond order ICOBI come from our DFT code's own, still provisional projection, and compare only between bonds of the same elements. Bader's charges are left out where their basins are in doubt. Löwdin's depend on the projection, and show only trends.", "added_atoms": [{"atoms": "8 I, bonded to 4 Ag", "height_over_those_Å": 2.11, "Bader_charge_e": -0.3, "Löwdin_charge_e": -0.36, "I–Ag": {"length_Å": 2.933, "ICOHP_eV": -0.8, "ICOBI": 0.15}}], "lowest_and_highest_added_atom_over_the_starting_top_Å": [2.14, 2.14], "mean_distance_to_the_nearest_like_added_atom_Å": {"I": 4.08}, "the_surface's_atoms": [{"atoms": "16 Ag, bonded to 2 I of the added atoms", "rise_Å": 0.03, "Bader_charge_e": [-0.02, 0.14], "change_of_Löwdin_charge_e": 0.23, "back_bonds_an_atom": {"before": 8.0, "kept": 8.0}, "kept_back_bonds": {"to": "Ag", "length_Å": [2.87, 2.884], "ICOHP_eV": [-0.65, -0.6], "ICOBI": [0.105, 0.09]}}], "broken_back_bonds_in_the_cell": 0}, "levels_eV": {"work_function_before_and_after": {"r²SCAN+rVV10": [4.28, 5.13], "RPBE": [4.05, 4.86], "rev-vdW-DF2": [4.53, 5.17]}, "its_change": {"r²SCAN+rVV10": 0.85, "RPBE": 0.81, "rev-vdW-DF2": 0.64}}, "other_structures": {"others_that_r²SCAN+rVV10_relaxed_to_within_0.01_to_0.2_eV_a_cell": 0, "some_with_other_sites_or_bonds (which needn't be the next lowest)": [{"r²SCAN+rVV10_energy_above_this_one_eV_a_cell": 0.79, "added_atoms": "6 I bonded to 4 Ag; 2 I bonded to 5 Ag. Broken bonds of the surface's own: 6. New ones: 1."}]}, "structure": {"about": "Relaxed in r²SCAN+rVV10, in Cartesian Å, and without its 48 deepest atoms.", "cell": [[11.53, 0.0, 0.0], [0.0, 11.53, 0.0], [0.0, 0.0, 28.0]], "added": ["I 5.77 2.88 12.26", "I 5.77 8.65 12.26", "I 8.65 5.76 12.26", "I 0.00 2.88 12.26", "I 0.00 8.65 12.26", "I 2.89 11.53 12.26", "I 8.65 11.53 12.26", "I 2.88 5.76 12.26"], "others": ["Ag 7.21 4.32 10.16", "Ag 10.09 1.44 10.16", "Ag 10.09 7.21 10.16", "Ag 1.44 10.09 10.16", "Ag 4.32 1.44 10.16", "Ag 7.21 10.09 10.16", "Ag 7.21 1.44 10.16", "Ag 7.21 7.21 10.15", "Ag 10.09 4.32 10.15", "Ag 1.44 1.44 10.15", "Ag 1.44 4.32 10.15", "Ag 4.32 7.21 10.15", "Ag 1.44 7.21 10.15", "Ag 4.32 10.09 10.15", "Ag 10.09 10.09 10.15", "Ag 4.32 4.32 10.15", "Ag 8.65 5.77 8.12", "Ag 2.88 11.53 8.12", "Ag 5.77 8.65 8.12", "Ag 5.77 2.88 8.12", "Ag 8.65 0.00 8.12", "Ag 0.00 2.88 8.12", "Ag 0.00 8.65 8.12", "Ag 2.88 5.77 8.12", "Ag 8.65 8.65 8.11", "Ag 2.88 2.88 8.11", "Ag 5.77 5.77 8.11", "Ag 5.77 0.00 8.11", "Ag 8.65 2.88 8.11", "Ag 0.00 0.00 8.11", "Ag 0.00 5.77 8.11", "Ag 2.88 8.65 8.11"]}, "second_code": {"method": "r²SCAN+rVV10 single points on the same structures, in our DFT code and in VASP (600 eV), in eV. Both use one k-point, so they compare the codes and aren't converged values.", "1/2 I₂(g) → I(surface)": {"our DFT code": -1.77, "VASP": -1.75}}, "run_times": ["r²SCAN+rVV10 relaxation of the starting surface in our DFT code, with other functionals' single points (80 atoms): 1,541 s on 16 vCPUs (AMD EPYC).", "r²SCAN+rVV10 relaxations of a gas in our DFT code, with other functionals' single points, 6 runs (1 to 2 atoms): 29 to 745 s each on 8 vCPUs (AMD EPYC).", "relaxations with the treatment undone, on the learned potential PET-MAD-S (1.6): 24 s on 32 vCPUs (AMD EPYC 9755).", "r²SCAN+rVV10 relaxations of the surfaces that products leave behind, in our DFT code, with other functionals' single points, 2 runs (79 to 86 atoms): 731 to 4,158 s each on 32 vCPUs (AMD EPYC, AMD EPYC 9755).", "basin hopping on the learned potentials PET-MAD-XS and PET-MAD-S (1.6), 2 runs (88 atoms): 1,311 to 1,568 s each on 16 vCPUs (AMD EPYC, Intel Xeon).", "r²SCAN+rVV10 relaxations of a coverage's candidates in our DFT code, with other functionals' single points (88 atoms): 4,635 s on 32 vCPUs (AMD EPYC 9755).", "relaxations with a learned potential, and not DFT, 2 runs (88 atoms): 1 to 2 s each on one shared H100.", "single point with r²SCAN+rVV10 in our DFT code, 2 runs (80 to 88 atoms): 313 to 442 s each on 16 vCPUs (AMD EPYC 9755)."]}